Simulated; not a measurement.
{"formula": "Cs3Mn4P12O36", "space_group": "Cm", "property": "magnetic ordering temperature, exchange couplings and magnons", "method": {"name": "r²SCAN+U (U = 1.7 eV on Mn) fit to collinear orders' energies, with a classical Monte Carlo", "program": "The DFT code and UppASD 6.0.2", "known_error": "On oxides and fluorides with a U it was mostly too low, and came within a quarter of the measured ordering temperature for 7 of 9 in our first test but only 1 of 11 in a second, where it gave 0.1 to 2 times the measured one, and it was far too high for a ferromagnetic iodide."}, "notes": ["These values belong to the calculated collinear order, which may well not be the real one, and another order would have others.", "The couplings are from the energies of collinear orders, with the relaxed crystal held. 24 runs were made, in cells of up to 110 atoms. The k-meshes have 16 to 27 points.", "The model leaves out anisotropy, which can hold a collinear order against a small gain.", "The Curie–Weiss temperature is much rougher than an ordering temperature, and can have the wrong sign where couplings compete.", "A coupling's neighbours are the number of such pairs that an atom of its first site has, on average.", "With a U the couplings and magnons may still be too strong. Classical spins order too low, which can hide that in the temperature.", "An element's sites are numbered as they come in the structure.", "The remaining notes are on the crystal's structure and ground state.", "In our tests on oxides of divalent Mn or Ni, the gap in r²SCAN with a U was mostly too narrow, by up to 1.8 eV.", "r²SCAN+U can choose the wrong magnetic order, or give one to a crystal that really has none.", "With a U, an order of the d orbitals can distort a crystal far more than it really does."], "caution": "Some of these results are doubtful; see the notes after them.", "values": {"curie_temperature_K": null, "mean_field_temperature_K": null, "curie_weiss_temperature_K": 20, "model_keeps_the_order": false, "magnon_bandwidth_meV": null, "mean_spins_with_what_they_induce_μB": {"Mn1": 4.0, "Mn4": 5.0, "Mn2": 5.0, "Mn3": 5.0}, "chief_couplings": [{"pair": "Mn1–Mn4", "distance_Å": 5.33, "neighbours": 2, "spins": "parallel", "J_meV": -0.26}, {"pair": "Mn1–Mn4", "distance_Å": 8.15, "neighbours": 1, "spins": "parallel", "J_meV": 0.09}, {"pair": "Mn2–Mn3", "distance_Å": 5.35, "neighbours": 2, "spins": "opposed", "J_meV": -0.17}, {"pair": "Mn2–Mn3", "distance_Å": 7.2, "neighbours": 1, "spins": "opposed", "J_meV": -0.04}, {"pair": "Mn4–Mn2", "distance_Å": 5.83, "neighbours": 1, "spins": "parallel", "J_meV": -0.05}, {"pair": "Mn1–Mn2", "distance_Å": 6.08, "neighbours": 1, "spins": "parallel", "J_meV": 0.6}, {"pair": "Mn1–Mn2", "distance_Å": 6.46, "neighbours": 1, "spins": "parallel", "J_meV": 12.5}, {"pair": "Mn4–Mn3", "distance_Å": 6.55, "neighbours": 1, "spins": "opposed", "J_meV": -0.7}, {"pair": "Mn1–Mn3", "distance_Å": 6.83, "neighbours": 2, "spins": "opposed", "J_meV": 0.08}, {"pair": "Mn1–Mn3", "distance_Å": 7.55, "neighbours": 1, "spins": "opposed", "J_meV": 0.22}]}, "structure": {"cell": {"a": 16.317, "b": 10.042, "c": 12.505, "beta": 127.51}, "sites": [["Cs", "2a", 0, 0, 0], ["Cs", "4b", 0.004, 0.2151, 0.4985], ["Mn", "2a", 0.212, 0, 0.9118], ["Mn", "2a", 0.2487, 0, 0.4261], ["Mn", "2a", 0.7496, 0, 0.5739], ["Mn", "2a", 0.7986, 0, 0.0918], ["P", "2a", 0.245, 0, 0.6843], ["P", "2a", 0.3335, 0, 0.2203], ["P", "2a", 0.668, 0, 0.7673], ["P", "2a", 0.7715, 0, 0.3344], ["P", "4b", 0.1036, 0.2923, 0.8709], ["P", "4b", 0.13, 0.2937, 0.3002], ["P", "4b", 0.3769, 0.2098, 0.7021], ["P", "4b", 0.4064, 0.2019, 0.1261], ["O", "2a", 0.1784, 0, 0.5343], ["O", "2a", 0.1841, 0, 0.7394], ["O", "2a", 0.2313, 0, 0.0794], ["O", "2a", 0.3303, 0, 0.3358], ["O", "2a", 0.6521, 0, 0.6369], ["O", "2a", 0.7732, 0, 0.8977], ["O", "2a", 0.8288, 0, 0.483], ["O", "2a", 0.8362, 0, 0.2872], ["O", "4b", 0.0167, 0.3417, 0.1698], ["O", "4b", 0.1019, 0.1476, 0.8398], ["O", "4b", 0.103, 0.3745, 0.7596], ["O", "4b", 0.1437, 0.1496, 0.2873], ["O", "4b", 0.1473, 0.3442, 0.4246], ["O", "4b", 0.1825, 0.3443, 0.008], ["O", "4b", 0.1964, 0.3746, 0.2668], ["O", "4b", 0.318, 0.1252, 0.7465], ["O", "4b", 0.3265, 0.1442, 0.9903], ["O", "4b", 0.3544, 0.1543, 0.5761], ["O", "4b", 0.3583, 0.3521, 0.7125], ["O", "4b", 0.4, 0.1247, 0.2353], ["O", "4b", 0.41, 0.3461, 0.1535], ["O", "4b", 0.4926, 0.1712, 0.8299]], "relaxed_in": "r²SCAN+U (U = 1.7 eV on Mn)", "starting_structure": "a measured one from the Crystallography Open Database"}, "ground_state": {"method": "r²SCAN+U", "program": "dft", "energy_above_hull_meV_per_atom": 0, "magnetic_order": "ferrimagnetic", "kind_of_order_is_decided_in_this_method": false}, "notes_on_the_results": {"notes": ["They are fitted to E = −Σ J e·e over pairs of unit vectors, so a positive J favours parallel spins. There are 16 couplings, out to 8.1 Å, which take in those of longer bonds. Of the couplings, 6 are too small to tell from none, and taken as none. The fit misses the energies by 0.02 meV per spin, where those energies span 7.1 meV per spin. One of the orders lies 0.25 meV per spin below the calculated order.", "All of one atom's couplings add up to: Mn1 +12.3, Mn4 +0.21, Mn2 +13.4, Mn3 +0.68 meV. In such a sum each counts as positive where it favours this order. In the model, parallel spins lie 0.34 meV per spin above this order, with the structure held.", "Cooled in UppASD, the model ends in a spiral or canted state, 0.24 meV per spin below this order. That gain is 6.8% of the cooled state's energy. In that state the Mn1–Mn4 pairs at 5.33 Å that are parallel in this order have a mean cosine of −0.91, and the Mn2–Mn3 pairs at 5.35 Å that are opposed in this order have a mean cosine of +0.58.", "In a classical Monte Carlo (UppASD) the cooled state orders at 1.9 K, against 51 K in mean field. Since that state isn't the collinear order that was calculated, neither of its temperatures is given as a value. Many other orders have almost the same energy, and the order in which the simulated sample began may only be frozen in, so the Monte Carlo's figure is an upper bound. In a ferrimagnet the Curie–Weiss temperature describes only the susceptibility far above the transition, and says little about the transition itself.", "With the same couplings, quantum spins that all had one S would have mean-field and Curie–Weiss temperatures (S + 1)/S times as large as these classical ones. But the model's moments differ in size, and if the real spins do too, no such factor holds.", "The remaining notes are on the crystal's structure and ground state.", "The crystal's relaxation began in space group C2/m with 55 atoms in the primitive cell, and didn't keep that symmetry.", "The magnetic order is undecided, since the runs disagree on how the lowest states rank.", "Against the structure on which the magnetic orders were first compared, the lowest one's relaxation shifts atoms by up to 0.18 Å."]}, "run_times": {"this_property": ["r²SCAN+U single point, 24 runs (spin-polarised): from 35 s (55 atoms, 3×3×3 k-mesh) to 2.2 min (110 atoms, 18 k-points) on 16 vCPUs (AMD EPYC), summing to 30 min.", "UppASD, classical Heisenberg Monte Carlo temperature scan with the model's ground state (4 spins and 13 couplings per cell, supercells of some thousands of spins): 50 s on 16 vCPUs (AMD EPYC).", "Together these used 8.2 vCPU-hours."]}}